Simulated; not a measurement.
{"series": "Non-metal atoms through monolayer 1H-WS₂ with no defect", "what_changes": "the atom", "about": "These values are gathered from the members' own records, and the series may have further members that aren't given here. A pair of members is compared in the methods that have both. The methods disagree on it if two put it in opposite orders, each by more than any stated margin, and it's otherwise too close to tell if one is within that margin. Signs are counted likewise. A percentage is null where the mean size is within the margin. Agreement between methods doesn't show that they're right.", "quantities": [{"quantity": "the barrier for one neutral atom to pass through, from where it lands on the upper face (0 where it falls into the opening; a low one can hide a deep trap, as it leaves out the energy to get away), in eV", "methods_and_checks": ["Plane-wave PAW DFT in VASP 6.6.1, on a neutral, free-standing sheet. r²SCAN+rVV10 (in TaS₂ and NbS₂, rev-vdW-DF2) relaxed the minima and paths, which the learned potential PET-MAD-S 1.6 proposed, and the other functionals are single points at its structures. Energies are static, with no zero-point terms. This kind missed its only measured barrier: r²SCAN+rVV10 gives 4.2 eV for H through flat graphene, four times the 1.0 eV that one lab infers for it (Sun et al., arXiv:1912.09220), perhaps of another process. H's binding to graphene is within 3% of a value inferred from its lifetime on graphite, and Si's bond in graphene's vacancy within 4% of its imaged length. Six of seven observed sites or moments are right. The exception is H on h-BN, which is seen on B in a thin film, and here rests unbonded. Nothing is checked for the chalcogenides, or for a barrier at a defect. The search can miss a lower path or minimum. Two random cases that were searched again, harder and from another seed, gave the same within 1 meV, which is too few to say how often. The cell's size is still untested for atoms. The other functionals are at the main one's lattice constant, so part of their spread is strain. In graphene and h-BN, RPBE gains about 0.8 eV for each Å by which the sheet's bonds lengthen in all, which can be most of a low barrier, and rev-vdW-DF2 a third of that. "], "members": [{"member": "H", "note": "In r²SCAN+rVV10 the top lies 0.5 eV over the free atom, so a landed atom leaves the sheet more easily than it passes, unless leaving has as high a barrier, which wasn't calculated.", "r²SCAN+rVV10": 1.01, "HSE06+D3(BJ)": 1.04, "rev-vdW-DF2": 0.9, "RPBE+D3(0)": 0.92}, {"member": "B", "note": "In r²SCAN+rVV10 the top lies 1.6 eV under the free atom, so the barrier and any rate are only those of moving between two bound sites, and not of getting free.", "r²SCAN+rVV10": 0.49, "HSE06+D3(BJ)": 0.33, "rev-vdW-DF2": 0.41, "RPBE+D3(0)": 0.56}, {"member": "C", "note": "A trap lies on the path, out of which the atom has to climb about 3.7 eV in r²SCAN+rVV10, more than the barrier from above. The top isn't a saddle, but the lowest point nearby at which the states of 0 and 2 μB cross in r²SCAN+rVV10, so this path changes its total spin there, and no rate is given. Only those two were calculated there. Each functional's energy is the mean of the two, with the weights at which r²SCAN+rVV10's forces cancel, and the top's moments, gaps and charge are those of the state of 0 μB. ", "r²SCAN+rVV10": 0.97, "HSE06+D3(BJ)": 1.02, "rev-vdW-DF2": 0.71, "RPBE+D3(0)": 0.9}, {"member": "N", "note": "A trap lies on the path, out of which the atom has to climb about 3.1 eV in r²SCAN+rVV10, more than the barrier from above. In r²SCAN+rVV10 the top lies 0.5 eV over the free atom, so a landed atom leaves the sheet more easily than it passes, unless leaving has as high a barrier, which wasn't calculated.", "r²SCAN+rVV10": 1.43, "HSE06+D3(BJ)": 1.34, "rev-vdW-DF2": 1.18, "RPBE+D3(0)": 1.69}, {"member": "F", "note": "In r²SCAN+rVV10 the top lies 2.2 eV over the free atom, so a landed atom leaves the sheet more easily than it passes, unless leaving has as high a barrier, which wasn't calculated.", "r²SCAN+rVV10": 3.54, "HSE06+D3(BJ)": 3.62, "rev-vdW-DF2": 3.43, "RPBE+D3(0)": 3.92}, {"member": "Si", "note": "In r²SCAN+rVV10 the top lies 2.0 eV over the free atom, so a landed atom leaves the sheet more easily than it passes, unless leaving has as high a barrier, which wasn't calculated. In r²SCAN+rVV10 the cell's moment is 2 μB at the upper landing and 0 at the top, so the barrier assumes that the spin changes freely on the way.", "r²SCAN+rVV10": 3.28, "HSE06+D3(BJ)": 2.91, "rev-vdW-DF2": 3.31, "RPBE+D3(0)": 3.52}, {"member": "P", "note": "In r²SCAN+rVV10 the top lies 3.4 eV over the free atom, so a landed atom leaves the sheet more easily than it passes, unless leaving has as high a barrier, which wasn't calculated.", "r²SCAN+rVV10": 3.97, "HSE06+D3(BJ)": 3.43, "rev-vdW-DF2": 3.82, "RPBE+D3(0)": 4.14}, {"member": "S", "note": "In r²SCAN+rVV10 the top lies 4.1 eV over the free atom, so a landed atom leaves the sheet more easily than it passes, unless leaving has as high a barrier, which wasn't calculated. The guest is one of the sheet's own elements, so it can fill an empty site, or change places with one of the sheet's atoms. Only its own passage was searched, and such an exchange may be far easier, so no rate is given. At the top of the path the guest has pulled one of the sheet's atoms from its place.", "r²SCAN+rVV10": 5.93, "HSE06+D3(BJ)": 6.03, "rev-vdW-DF2": 5.66, "RPBE+D3(0)": 5.82}, {"member": "Cl", "note": "In r²SCAN+rVV10 the top lies 7.8 eV over the free atom, so a landed atom leaves the sheet more easily than it passes, unless leaving has as high a barrier, which wasn't calculated.", "r²SCAN+rVV10": 8.59, "HSE06+D3(BJ)": 8.38, "rev-vdW-DF2": 8.18, "RPBE+D3(0)": 8.82}, {"member": "Se", "note": "In r²SCAN+rVV10 the top lies 6.2 eV over the free atom, so a landed atom leaves the sheet more easily than it passes, unless leaving has as high a barrier, which wasn't calculated.", "r²SCAN+rVV10": 7.57, "HSE06+D3(BJ)": 7.28, "rev-vdW-DF2": 7.15, "RPBE+D3(0)": 7.58}, {"member": "Br", "note": "In r²SCAN+rVV10 the top lies 9.2 eV over the free atom, so a landed atom leaves the sheet more easily than it passes, unless leaving has as high a barrier, which wasn't calculated.", "r²SCAN+rVV10": 9.84, "HSE06+D3(BJ)": 9.4, "rev-vdW-DF2": 9.37, "RPBE+D3(0)": 9.96}]}, {"quantity": "the atom's binding energy in the deepest minimum that was found at the opening with the sheet's atoms in their places, from the free atom (positive where it binds), in eV", "methods_and_checks": ["Plane-wave PAW DFT in VASP 6.6.1, on a neutral, free-standing sheet. r²SCAN+rVV10 (in TaS₂ and NbS₂, rev-vdW-DF2) relaxed the minima and paths, which the learned potential PET-MAD-S 1.6 proposed, and the other functionals are single points at its structures. Energies are static, with no zero-point terms. This kind missed its only measured barrier: r²SCAN+rVV10 gives 4.2 eV for H through flat graphene, four times the 1.0 eV that one lab infers for it (Sun et al., arXiv:1912.09220), perhaps of another process. H's binding to graphene is within 3% of a value inferred from its lifetime on graphite, and Si's bond in graphene's vacancy within 4% of its imaged length. Six of seven observed sites or moments are right. The exception is H on h-BN, which is seen on B in a thin film, and here rests unbonded. Nothing is checked for the chalcogenides, or for a barrier at a defect. The search can miss a lower path or minimum. Two random cases that were searched again, harder and from another seed, gave the same within 1 meV, which is too few to say how often. The cell's size is still untested for atoms. The other functionals are at the main one's lattice constant, so part of their spread is strain. In graphene and h-BN, RPBE gains about 0.8 eV for each Å by which the sheet's bonds lengthen in all, which can be most of a low barrier, and rev-vdW-DF2 a third of that. "], "members": [{"member": "H", "r²SCAN+rVV10": 0.46, "HSE06+D3(BJ)": 0.41, "rev-vdW-DF2": 0.54, "RPBE+D3(0)": 0.46}, {"member": "B", "note": "In r²SCAN+rVV10 a minimum with an atom of the sheet out of its place lies 1.25 eV deeper.", "r²SCAN+rVV10": 2.06, "HSE06+D3(BJ)": 2.16, "rev-vdW-DF2": 2.03, "RPBE+D3(0)": 2.03}, {"member": "C", "note": "In r²SCAN+rVV10 a minimum with an atom of the sheet out of its place lies 1.73 eV deeper.", "r²SCAN+rVV10": 2.6, "HSE06+D3(BJ)": 2.79, "rev-vdW-DF2": 3.0, "RPBE+D3(0)": 2.49}, {"member": "N", "note": "In r²SCAN+rVV10 a minimum with an atom of the sheet out of its place lies 1.63 eV deeper.", "r²SCAN+rVV10": 0.96, "HSE06+D3(BJ)": 0.91, "rev-vdW-DF2": 1.5}, {"member": "F", "r²SCAN+rVV10": 1.31, "HSE06+D3(BJ)": 1.04, "rev-vdW-DF2": 1.68, "RPBE+D3(0)": 1.4}, {"member": "Si", "note": "In r²SCAN+rVV10 a minimum with an atom of the sheet out of its place lies 0.84 eV deeper.", "r²SCAN+rVV10": 1.33, "HSE06+D3(BJ)": 1.46, "rev-vdW-DF2": 1.36, "RPBE+D3(0)": 1.41}, {"member": "P", "note": "In r²SCAN+rVV10 a minimum with an atom of the sheet out of its place lies 1.44 eV deeper.", "r²SCAN+rVV10": 0.58, "HSE06+D3(BJ)": 0.68, "rev-vdW-DF2": 0.75, "RPBE+D3(0)": 0.71}, {"member": "S", "note": "At the top of the path the guest has pulled one of the sheet's atoms from its place.", "r²SCAN+rVV10": 1.84, "HSE06+D3(BJ)": 1.93, "rev-vdW-DF2": 1.98, "RPBE+D3(0)": 1.86}, {"member": "Cl", "r²SCAN+rVV10": 0.8, "HSE06+D3(BJ)": 0.77, "rev-vdW-DF2": 0.96, "RPBE+D3(0)": 0.85}, {"member": "Se", "r²SCAN+rVV10": 1.35, "HSE06+D3(BJ)": 1.46, "rev-vdW-DF2": 1.5, "RPBE+D3(0)": 1.39}, {"member": "Br", "r²SCAN+rVV10": 0.68, "HSE06+D3(BJ)": 0.71, "rev-vdW-DF2": 0.81, "RPBE+D3(0)": 0.71}]}]}